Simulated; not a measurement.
{"formula": "Ba3Y3ScTe8", "space_group": "R-3m", "property": "Bader charges", "method": {"name": "r²SCAN+rVV10, with Bader's analysis of the density", "program": "our DFT code", "known_error": "In our tests on over 100 crystals, our DFT code's and VASP's mean charges of an element differed by 0.01 e in the median, and by about 0.3 e at most, in perchlorates, where our DFT code's match a calculation with all the electrons."}, "notes": ["Sites are numbered by element in the order of the structure's list, and are given only where an element's atoms differ by 0.05 e or more.", "A Bader charge is not an oxidation state: in a salt it's usually smaller, and in an alloy it also counts how the atoms share the space.", "Our own script averages the atoms' charges, and gives any maximum of the density on a bond between two like atoms of a non-metal or metalloid to those atoms.", "Electrons between the atoms, as in an electride, count as an atom's unless the density has a maximum there.", "The values leave out spin–orbit coupling."], "values": {"mean_charges_e": {"Ba": 1.31, "Y": 1.8, "Sc": 1.69, "Te": -1.38}, "charges_of_unlike_sites_e": {"Te1": -1.45, "Te2": -1.35}, "mean_basin_volumes_Å3": {"Ba": 29.3, "Y": 17.0, "Sc": 12.8, "Te": 48.1}}, "structure": {"cell": {"a": 8.88, "c": 23.805}, "sites": [["Ba", "9d", 0.5, 0, 0.5], ["Y", "9e", 0.5, 0, 0], ["Sc", "3a", 0, 0, 0], ["Te", "6c", 0, 0, 0.2608], ["Te", "18h", 0.1639, 0.8361, 0.0705]], "relaxed_in": "r²SCAN+rVV10", "starting_structure": "a calculated one from the Alexandria database"}, "ground_state": {"method": "r²SCAN+rVV10", "program": "our DFT code", "energy_above_hull_meV_per_atom": 50, "magnetic_order": "none"}, "notes_on_the_results": {"notes": ["The remaining notes are on the crystal's structure and ground state.", "The ground state's Fermi level lies about 0.8 eV above a gap of about 1.1 eV, with 2 electrons between them for every 15 atoms."]}, "run_times": {"this_property": ["Our DFT code, r²SCAN+rVV10 single point with Bader charges (15 atoms, 6×6×6 k-mesh): 15 s on 16 vCPUs (AMD EPYC)."]}}